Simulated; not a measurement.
{"formula": "Zr4Co3Cu", "space_group": "Pmm2", "property": "orbital make-up of the electronic states", "method": {"name": "r²SCAN, with Löwdin's projections of the states", "program": "our DFT code", "known_error": "In our tests on 61 crystals, our DFT code and VASP agreed within 0.05 eV on a centre and 1 point on a share nine times in ten, but another choice of orbitals often changes a share by 10 to 60% of itself, and typically moves a centre by 0.1 eV, or by 0.3 for an early metal's d and 0.7 for a metal's p."}, "notes": ["Our DFT code projects the states on free atoms' orbitals, made orthogonal by Löwdin's method, and our own script averages over energy, so counts and shares are approximate.", "A shell's centre is the mean energy of the middle 80% of its filled states, over all its element's atoms, and its marks are the means around their 10% and 90% points. Its count includes its share of the bonds, so a formally empty shell has one too.", "Energies are from the Fermi level, and states are counted down to −12 eV, or −17 for Zr 4d. A shell may have gaps between its marks, so its centre is a mean and needn't be a level. Weight in a distant band can pull a mark far out, and the centre too.", "Densities of states are of both spins, and are converged to about 5%, except beside narrow peaks and in dips. Those at the Fermi level are averaged over about 0.1 eV, so beside a steep edge they take in its tail.", "The rest of the states lies in shells that aren't named, such as most elements' outer s, or in no orbital, as between the atoms. Most metals' empty p shells aren't projected on, so their neighbours' counts and shares take in part of that weight.", "The remaining notes are on the crystal's structure and ground state.", "r²SCAN puts the magnetic metals Cr, Fe and Co too low in energy beside many of their compounds, so one that has been made can seem unstable, most of all where that element is among its competing phases.", "r²SCAN can give a metal moments that are too large, or that the real one lacks, and can choose the wrong order."], "structure": {"cell": {"a": 3.228, "b": 4.197, "c": 9.828}, "sites": [["Zr", "1a", 0, 0, 0], ["Zr", "1b", 0, 0.5, 0.2908], ["Zr", "1c", 0.5, 0, 0.5048], ["Zr", "1d", 0.5, 0.5, 0.7744], ["Co", "1a", 0, 0, 0.7307], ["Co", "1b", 0, 0.5, 0.5564], ["Co", "1c", 0.5, 0, 0.221], ["Cu", "1d", 0.5, 0.5, 0.064]], "relaxed_in": "r²SCAN", "starting_structure": "a calculated one from the Alexandria database"}, "values": {"filled_shells": {"Zr 4d": {"electrons_per_atom": 3.2, "centre_eV": -2.08, "lower_mark_eV": -4.1, "upper_mark_eV": -0.4}, "Co 3d": {"electrons_per_atom": 7.9, "centre_eV": -1.93, "lower_mark_eV": -3.2, "upper_mark_eV": -0.9}, "Cu 3d": {"electrons_per_atom": 9.6, "centre_eV": -3.74, "lower_mark_eV": -4.2, "upper_mark_eV": -2.6}}, "states_at_the_fermi_level_per_eV_per_atom": 0.79, "mean_states_per_eV_per_atom_in_ranges_from_the_fermi_level": {"−1.5 to 0 eV": 1.21, "−0.3 to 0 eV": 0.8, "0 to 0.3 eV": 0.64, "0 to 1.5 eV": 0.85}, "shares_at_the_fermi_level_percent": {"Zr 4d": 58, "Co 3d": 21, "Cu 3d": 1, "the rest": 20}, "states_at_the_fermi_level_per_eV_per_atom_of_its_element": {"Zr 4d": 0.91, "Co 3d": 0.44, "Cu 3d": 0.084}}, "ground_state": {"method": "r²SCAN", "program": "our DFT code", "energy_above_hull_meV_per_atom": 66, "magnetic_order": "antiferromagnetic"}, "notes_on_the_results": {"notes": ["Within 1.5 eV of the Fermi level the density of states, per eV and atom and averaged over about 0.1 eV, is highest (1.92) at the lower end of that range. Within 1.5 eV of the Fermi level it is lowest (0.60) at +0.30 eV."]}, "run_times": {"this_property": ["Our DFT code, r²SCAN single point with density of states (16 atoms, 297 k-points, 1,280-point k-mesh for the density of states, spin-polarised): 3.8 min on 16 vCPUs (AMD EPYC)."]}}